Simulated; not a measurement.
{"formula": "Y2Br5", "space_group": "P2_1/m", "property": "one free layer's structure and bands, and the energy to peel it off the crystal", "method": {"name": "r²SCAN+rVV10, with HSE06 for the gap that is marked so", "program": "dft", "known_error": "Layers with moments or a Hubbard U are all but untested against measurement, and in our tests of r²SCAN+rVV10 on others its exfoliation energies lay within the wide scatter of measurements for three crystals and 35% under the one measurement for a fourth, the gaps of 11 monolayers were on average a fifth narrower than tunnelling spectra give on a substrate (which itself narrows them), and the ionisation energies of three dichalcogenides were within 0.15 eV of the usual values on a substrate, so that with the narrow gaps their affinities came out 0.4 to 0.6 eV too large, while wide-gap BN's ionisation energy was 1.5 eV too small. Those tests were all without HSE06."}, "notes": ["The gap is called direct or indirect in the zone of the layer's magnetic cell.", "Here k is in the reciprocal vectors of the layer's cell.", "The layer's values leave out spin–orbit coupling.", "The free layer keeps the order of spins that it has within the crystal, and no other was tried.", "The shortest contact between the crystal's layers is Br–Br.", "The layer was relaxed with about 14 Å of vacuum between its images, keeping its symmetry, and wasn't tested for distortions or unstable vibrations. Its cell is converged to about 0.3% by its stress, with any steps made between relaxations in fixed cells.", "The space group and the ground state are the bulk crystal's, as are the sizes of the errors in the later notes, though their warnings about the method hold for the layer too.", "The remaining notes are on the crystal's structure and ground state.", "r²SCAN+rVV10 can choose the wrong magnetic order, or give one to a crystal that really has none."], "caution": "Some of these results are doubtful; see the notes after them.", "structure": {"free_layer": {"layer_group_in_its_standard_setting": "p2_1/m11", "cell": {"a": 3.915, "b": 30.443, "gamma": 90.0}, "columns": ["element", "x", "y", "height_Å", "moment_within_its_sphere_μB"], "atoms": [["Y", 0.25, 0.431, -0.547, 0.16], ["Y", 0.25, 0.931, -0.547, -0.16], ["Y", 0.25, 0.1801, -0.334, -0.2], ["Y", 0.25, 0.6801, -0.334, 0.2], ["Y", 0.75, 0.3199, 0.334, 0.2], ["Y", 0.75, 0.8199, 0.334, -0.2], ["Y", 0.75, 0.069, 0.547, -0.16], ["Y", 0.75, 0.569, 0.547, 0.16], ["Br", 0.75, 0.4389, -2.547, 0.02], ["Br", 0.75, 0.9389, -2.547, -0.02], ["Br", 0.75, 0.1284, -1.792, -0.01], ["Br", 0.75, 0.6284, -1.792, 0.01], ["Br", 0.25, 0.341, -1.648, 0.01], ["Br", 0.25, 0.841, -1.648, -0.01], ["Br", 0.75, 0.2404, -1.492, 0.0], ["Br", 0.75, 0.7404, -1.492, 0.0], ["Br", 0.25, 0.0299, -1.204, -0.01], ["Br", 0.25, 0.5299, -1.204, 0.01], ["Br", 0.75, 0.4701, 1.204, 0.01], ["Br", 0.75, 0.9701, 1.204, -0.01], ["Br", 0.25, 0.2596, 1.492, 0.0], ["Br", 0.25, 0.7596, 1.492, 0.0], ["Br", 0.75, 0.159, 1.648, -0.01], ["Br", 0.75, 0.659, 1.648, 0.01], ["Br", 0.25, 0.3716, 1.792, 0.01], ["Br", 0.25, 0.8716, 1.792, -0.01], ["Br", 0.25, 0.0611, 2.547, -0.02], ["Br", 0.25, 0.5611, 2.547, 0.02]], "relaxed_in": "r²SCAN+rVV10"}, "bulk_crystal": {"cell": {"a": 7.918, "b": 3.941, "c": 13.07, "beta": 90.82}, "sites": [["Y", "2e", 0.0848, 0.25, 0.1588], ["Y", "2e", 0.5959, 0.25, 0.6553], ["Br", "2e", 0.1475, 0.25, 0.7784], ["Br", "2e", 0.146, 0.25, 0.3813], ["Br", "2e", 0.4502, 0.25, 0.1845], ["Br", "2e", 0.6409, 0.25, 0.4258], ["Br", "2e", 0.8105, 0.25, 0.9888]], "relaxed_in": "r²SCAN+rVV10", "starting_structure": "a calculated one, made by putting other elements into a structure from the Materials Project or the Crystallography Open Database and relaxing it with the learned potential PET-OMat"}}, "values": {"exfoliation_energy_meV_per_Å2": 14.5, "exfoliation_energy_meV_per_atom": 62, "layer_band_gap_eV": 0.72, "layer_gap_is_direct": false, "layer_least_direct_gap_eV": 0.88, "layer_valence_top_at": "a point near k = (0.19, 0.33)", "layer_conduction_bottom_at": "Γ", "layer_band_gap_hse06_eV": 1.07, "layer_ionisation_energy_eV": 4.49, "layer_electron_affinity_eV": 3.77, "layer_magnetic_order": "antiferromagnetic", "layer_thickness_between_outermost_nuclei_Å": 5.09, "layer_strain_when_freed_percent": {"least": -0.7, "greatest": 0.2}, "layer_spacing_in_the_crystal_Å": 6.82, "shortest_contact_between_layers_Å": 3.73}, "ground_state": {"method": "r²SCAN+rVV10", "program": "dft", "energy_above_hull_meV_per_atom": 0, "magnetic_order": "antiferromagnetic", "kind_of_order_is_decided_in_this_method": false}, "notes_on_the_results": {"notes": ["Where the edges lie is less sure than the gap, since other valleys may come close.", "In HSE06, by the DFT code, at the same positions and without spin–orbit coupling, the layer's gap is 1.07 eV. The crystal's gap in HSE06 is 1.01 eV.", "The cell given is the layer's magnetic one, with 2 times the area of its chemical cell.", "The remaining notes are on the crystal's structure and ground state.", "The magnetic order is undecided, since the lowest states are too close to rank with confidence.", "The gap depends on the order: in r²SCAN+rVV10 and on the same k-points, another state, with a net moment of 1.0 μB per formula unit, has a gap that is 0.21 eV narrower.", "Where a spin is spread over several atoms, as here, the gap in r²SCAN+rVV10 was typically about half of HSE06's in our tests."]}, "run_times": {"this_property": ["r²SCAN+rVV10 single point, 14 runs (28 atoms, spin-polarised): from 11 s to 41 s (both of those: 48 k-points) on 16 vCPUs, summing to 5.8 min.", "r²SCAN+rVV10 relaxation in a fixed cell, 4 runs (28 atoms, 8 k-points, spin-polarised, cell with vacuum): from 44 s (4 steps) to 71 s (5 steps) on 16 vCPUs (Intel Xeon), summing to 4.0 min.", "r²SCAN+rVV10 single point with band energies, 2 runs (28 atoms, 8 k-points, spin-polarised, cell with vacuum): 1.8 min (bands at 27 k-points) and 2.2 min (bands at 53 k-points) on 16 vCPUs (Intel Xeon).", "HSE06 single point with band energies, 2 runs (28 atoms, spin-polarised): 81 s (10 k-points, bands at 5 k-points) and 2.6 min (5 k-points, bands at 6 k-points, cell with vacuum) on 32 vCPUs (Intel Xeon).", "Together these used 5.8 vCPU-hours."]}}